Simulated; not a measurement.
{"formula": "Y4Ga2O", "space_group": "I4/mmm", "property": "orbital make-up of the electronic states", "method": {"name": "r²SCAN, with Löwdin's projections of the states", "program": "our DFT code", "known_error": "In our tests on 61 crystals, our DFT code and VASP agreed within 0.05 eV on a centre and 1 point on a share nine times in ten, but another choice of orbitals often changes a share by 10 to 60% of itself, and typically moves a centre by 0.1 eV, or by 0.3 for an early metal's d and 0.7 for a metal's p."}, "notes": ["Our DFT code projects the states on free atoms' orbitals, made orthogonal by Löwdin's method, and our own script averages over energy, so counts and shares are approximate.", "A shell's centre is the mean energy of the middle 80% of its filled states, over all its element's atoms, and its marks are the means around their 10% and 90% points. Its count includes its share of the bonds, so a formally empty shell has one too.", "What a shell has below the lowest energy that is counted, as in the 2s bands of N, O and F, is left out, so its count can be short.", "Energies are from the Fermi level, and states are counted down to −12 eV, or −17 for Ga 4s. A shell may have gaps between its marks, so its centre is a mean and needn't be a level. Weight in a distant band can pull a mark far out, and the centre too.", "Densities of states are of both spins, and are converged to about 5%, except beside narrow peaks and in dips. Those at the Fermi level are averaged over about 0.1 eV, so beside a steep edge they take in its tail.", "The rest of the states lies in shells that aren't named, such as most elements' outer s, or in no orbital, as between the atoms. Most metals' empty p shells aren't projected on, so their neighbours' counts and shares take in part of that weight.", "The d shell of Y is wide enough to take in part of the neighbours' states, so its weight in the filled states and at the Fermi level can be too high."], "values": {"filled_shells": {"Y 4d": {"electrons_per_atom": 1.8, "centre_eV": -2.31, "lower_mark_eV": -6.4, "upper_mark_eV": -0.6}, "Ga 4s": {"electrons_per_atom": 1.2, "centre_eV": -6.18, "lower_mark_eV": -7.0, "upper_mark_eV": -4.8}, "Ga 4p": {"electrons_per_atom": 2.7, "centre_eV": -1.53, "lower_mark_eV": -2.7, "upper_mark_eV": -0.6}, "O 2p": {"electrons_per_atom": 4.8, "centre_eV": -6.33, "lower_mark_eV": -7.1, "upper_mark_eV": -5.4}}, "states_at_the_fermi_level_per_eV_per_atom": 0.25, "mean_states_per_eV_per_atom_in_ranges_from_the_fermi_level": {"−1.5 to 0 eV": 0.63, "−0.3 to 0 eV": 0.23, "0 to 0.3 eV": 0.57, "0 to 1.5 eV": 0.73}, "shares_at_the_fermi_level_percent": {"Y 4d": 62, "Ga 4p": 28, "Ga 4s": 2, "O 2p": 1, "the rest": 7}, "states_at_the_fermi_level_per_eV_per_atom_of_its_element": {"Y 4d": 0.28, "Ga 4s": 0.013, "Ga 4p": 0.25, "O 2p": 0.016}}, "structure": {"cell": {"a": 4.533, "c": 15.716}, "sites": [["Y", "4c", 0, 0.5, 0], ["Y", "4e", 0, 0, 0.1748], ["Ga", "4e", 0, 0, 0.3645], ["O", "2a", 0, 0, 0]], "relaxed_in": "r²SCAN", "starting_structure": "a calculated one from the Alexandria database"}, "ground_state": {"method": "r²SCAN", "program": "our DFT code", "energy_above_hull_meV_per_atom": 69, "magnetic_order": "none"}, "notes_on_the_results": {"notes": ["Within 1.5 eV of the Fermi level the density of states, per eV and atom and averaged over about 0.1 eV, is highest (1.39) at −1.20 eV. It stays above half of that from −1.38 to −0.98 eV. Within 1.5 eV of the Fermi level it is lowest (0.21) at −0.30 eV."]}, "run_times": {"this_property": ["Our DFT code, r²SCAN single point with density of states (7 atoms, 8×8×8 k-mesh, 15×15×15 k-mesh for the density of states): 14 s on 16 vCPUs (AMD EPYC)."]}}